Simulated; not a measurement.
{"formula": "Ac2NHTe", "space_group": "I-4m2", "property": "effective masses", "method": {"name": "r²SCAN without spin–orbit coupling or phonons, as the bare bands' conductivity masses, averaged over each edge's carriers at 300 K", "program": "The DFT code and BoltzTraP2 26.3.1", "known_error": "In our tests against HSE06 with spin–orbit coupling, r²SCAN's mean masses were 8% off for the electrons of 12 semiconductors and 13% off for the holes of nine, which were mostly too light."}, "notes": ["A carrier's mass is the harmonic mean over directions.", "The distance to the next band is the least at one k-point, among the states within 0.1 eV of the edge.", "Spin–orbit coupling on its heavy atoms can change the masses markedly.", "Values are capped at 50 mₑ. A heavier mass is only rough, and the interpolation's noise can make it far too light.", "Coordinates of k are in the reciprocal axes of the conventional cell."], "caution": "The crystal's structure or ground state is in some doubt; see the notes after the results.", "structure": {"cell": {"a": 4.191, "c": 13.946}, "sites": [["Ac", "4e", 0, 0, 0.3478], ["N", "2c", 0, 0.5, 0.25], ["H", "2d", 0, 0.5, 0.75], ["Te", "2a", 0, 0, 0]], "relaxed_in": "r²SCAN", "starting_structure": "a calculated one from the Alexandria database"}, "values": {"electron_mass_mₑ": 0.59, "electron_masses_by_direction_mₑ": {"in the ab plane": 0.53, "along c": 0.81}, "electron_density_of_states_mass_mₑ": 0.6, "effective_density_of_conduction_states_at_300_K_per_cm3": 1.2e+19, "conduction_bottom_at": "zone-boundary point k = (0, 0, 1)", "distance_to_the_next_conduction_band_eV": 1.66, "hole_mass_mₑ": 1.1, "hole_masses_by_direction_mₑ": {"in the ab plane": 0.71, "along c": "over 50"}, "hole_density_of_states_mass_mₑ": 2.5, "effective_density_of_valence_states_at_300_K_per_cm3": 1e+20, "valence_top_at": "zone-boundary point k = (0.5, 0.5, 0.5)", "distance_to_the_next_valence_band_eV": 0.59}, "ground_state": {"method": "r²SCAN", "program": "dft", "energy_above_hull_meV_per_atom": 0, "magnetic_order": "none"}, "notes_on_the_results": {"notes": ["Holes, whose edge lies at the zone-boundary point k = (0.5, 0.5, 0.5): 0.71 mₑ in the ab plane and 550 along c, with a harmonic mean of 1.07. Their density-of-states mass, with all bands and valleys, is 2.55 mₑ. At the edge's own wavevector, the next band lies 0.92 eV lower. Among the states within 0.1 eV of the edge, that vertical distance falls to about 0.59 eV.", "The remaining notes are on the crystal's structure and ground state.", "Without spin–orbit coupling, a narrow gap in r²SCAN of a compound of Sb, Te, Hg or Tl can be too wide as well as too narrow."]}, "run_times": {"this_property": ["r²SCAN single point with band energies, 6 runs (5 atoms, 243 k-points): from 9 s (bands at 48 k-points) to 48 s (bands at 320 k-points) on 4 vCPUs, summing to 2.1 min.", "BoltzTraP2, band interpolation and Boltzmann transport (5 atoms, 3 bands, 291 irreducible k-points): 15 s on 4 vCPUs (Intel Xeon).", "Together these used 9.4 vCPU-minutes."]}}